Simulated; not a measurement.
{"formula": "HfTi2Al3", "space_group": "Cmmm", "property": "Bader charges", "method": {"name": "r²SCAN, with Bader's analysis of the density", "program": "our DFT code", "known_error": "In our tests on over 100 crystals, our DFT code's and VASP's mean charges of an element differed by 0.01 e in the median, and by about 0.3 e at most, in perchlorates, where our DFT code's match a calculation with all the electrons."}, "notes": ["Sites are numbered by element in the order of the structure's list, and are given only where an element's atoms differ by 0.05 e or more.", "A Bader charge is not an oxidation state: in a salt it's usually smaller, and in an alloy it also counts how the atoms share the space.", "Our own script averages the atoms' charges, and gives any maximum of the density on a bond between two like atoms of a non-metal or metalloid to those atoms.", "Electrons between the atoms, as in an electride, count as an atom's unless the density has a maximum there.", "The values leave out spin–orbit coupling."], "caution": "The crystal's structure or ground state is in some doubt; see the notes after the results.", "structure": {"cell": {"a": 4.064, "b": 12.174, "c": 4.116}, "sites": [["Hf", "2a", 0, 0, 0], ["Ti", "4i", 0, 0.3281, 0], ["Al", "2c", 0.5, 0, 0.5], ["Al", "4j", 0, 0.1689, 0.5]], "relaxed_in": "r²SCAN", "starting_structure": "a calculated one from the Alexandria database"}, "values": {"mean_charges_e": {"Hf": 0.53, "Ti": 0.81, "Al": -0.72}, "charges_of_unlike_sites_e": {"Al1": -0.67, "Al2": -0.75}, "mean_basin_volumes_Å3": {"Hf": 18.1, "Ti": 12.9, "Al": 19.3}}, "ground_state": {"method": "r²SCAN", "program": "our DFT code", "energy_above_hull_meV_per_atom": 38, "magnetic_order": "antiferromagnetic"}, "notes_on_the_results": {"notes": ["The remaining notes are on the crystal's structure and ground state.", "DFT often gives a metal weak moments that the real one lacks, so this one's may not be real."]}, "run_times": {"this_property": ["Our DFT code, r²SCAN single point with Bader charges (12 atoms, 432 k-points, spin-polarised): 39 s on 16 vCPUs (AMD EPYC)."]}}